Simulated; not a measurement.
{"formula": "Ti2IBrCl2", "space_group": "Pmn2_1", "property": "magnetic ordering temperature, exchange couplings and magnons", "method": {"name": "r²SCAN+U+rVV10 (U = 1.4 eV on Ti) fit to collinear orders' energies, with a classical Monte Carlo", "program": "The DFT code and UppASD 6.0.2", "known_error": "On oxides and fluorides with a U it was mostly too low, and came within a quarter of the measured ordering temperature for 7 of 9 in our first test but only 1 of 11 in a second, where it gave 0.1 to 2 times the measured one, and it was far too high for a ferromagnetic iodide."}, "notes": ["These values belong to the calculated collinear order, which may well not be the real one, and another order would have others.", "The couplings are from the energies of collinear orders, with the relaxed crystal held. 13 runs were made, in cells of up to 24 atoms. The k-meshes have 18 to 30 points. The order's distortion, which is averaged out of the structure, is left out of these runs too. It lowers the calculated order, so the model can understate that order's stability and its ordering temperature.", "The model leaves out anisotropy, which can hold a collinear order against a small gain.", "The Curie–Weiss temperature is much rougher than an ordering temperature, and can have the wrong sign where couplings compete.", "A coupling's neighbours are the number of such pairs that an atom of its first site has, on average.", "With the same couplings, quantum spins S would have mean-field and Curie–Weiss temperatures (S + 1)/S times as large as these classical ones.", "With a U the couplings and magnons may still be too strong. Classical spins order too low, which can hide that in the temperature.", "An element's sites are numbered as they come in the structure.", "The values leave out spin–orbit coupling.", "The remaining notes are on the crystal's structure and ground state.", "In our tests on five chlorides and bromides, the gap in r²SCAN with a U was up to 1.5 eV too narrow.", "r²SCAN+U+rVV10 can choose the wrong magnetic order, or give one to a crystal that really has none."], "caution": "Some of these results are doubtful; see the notes after them.", "structure": {"cell": {"a": 3.887, "b": 6.658, "c": 13.015}, "sites": [["Ti", "2a", 0, -0.1167, -0.0021], ["Ti", "2a", 0, 0.6121, 0.5], ["I", "2a", 0, 0.9515, 0.639], ["Br", "2a", 0, 0.2813, 0.3785], ["Cl", "2a", 0, 0.219, 0.9003], ["Cl", "2a", 0, 0.5546, 0.0996]], "relaxed_in": "r²SCAN+U+rVV10 (U = 1.4 eV on Ti)", "starting_structure": "a calculated one from the Open Quantum Materials Database"}, "values": {"neel_temperature_K": null, "mean_field_temperature_K": null, "curie_weiss_temperature_K": -127, "model_keeps_the_order": false, "magnon_bandwidth_meV": null, "mean_spins_with_what_they_induce_μB": {"Ti1": 2.0, "Ti2": 2.0}, "chief_couplings": [{"pair": "Ti1–Ti2", "distance_Å": 3.83, "neighbours": 2, "spins": "half opposed", "J_meV": -5.3}, {"pair": "Ti1–Ti2", "distance_Å": 3.88, "neighbours": 2, "spins": "half opposed", "J_meV": -5.2}, {"pair": "Ti1–Ti1", "distance_Å": 3.89, "neighbours": 2, "spins": "opposed", "J_meV": -8.3}, {"pair": "Ti2–Ti2", "distance_Å": 3.89, "neighbours": 2, "spins": "opposed", "J_meV": -3.1}, {"pair": "Ti2–Ti2", "distance_Å": 6.66, "neighbours": 2, "spins": "opposed", "J_meV": -0.32}]}, "ground_state": {"method": "r²SCAN+U+rVV10", "program": "dft", "energy_above_hull_meV_per_atom": 23, "magnetic_order": "antiferromagnetic"}, "notes_on_the_results": {"notes": ["They are fitted to E = −Σ J e·e over pairs of unit vectors, so a positive J favours parallel spins. There are 7 couplings, out to 6.7 Å, which take in those of longer bonds. Of the couplings, 2 are too small to tell from none, and taken as none. The fit has no separate term for 2 bonds within that reach, the shortest at 6.70 Å, so their couplings are either missing or taken in by others. The model lacks a coupling between spins two steps apart along a row of neighbours, at 7.8 Å, which no order in a merely doubled cell can show. The fit misses the energies by 0.06 meV per spin, where those energies span 22 meV per spin.", "All of one atom's couplings add up to: Ti1 +16.5, Ti2 +6.90 meV. In such a sum each counts as positive where it favours this order. In the model, parallel spins lie 22 meV per spin above this order, with the structure held.", "Cooled in UppASD, the model ends in a spiral or canted state, 2.1 meV per spin below this order. That gain is 26.3% of the cooled state's energy. In that state the Ti1–Ti2 pairs at 3.83 Å that are parallel in this order have a mean cosine of −0.50, and the Ti1–Ti2 pairs at 3.88 Å that are parallel in this order have a mean cosine of −0.50.", "In a classical Monte Carlo (UppASD) the cooled state orders at 16 K, against 65 K in mean field. Since that state isn't the collinear order that was calculated, neither of its temperatures is given as a value. In one direction its order has next to no stiffness, since its layers or chains are hardly coupled or since couplings cancel, and a lone layer or chain of such spins never quite orders. So the Monte Carlo's figure is only an estimate: the temperature at which the order spreads across the finite sample that was simulated, or across one of its layers. Whether and where the real crystal orders would depend on its anisotropy and on quantum fluctuations, which are left out.", "The remaining notes are on the crystal's structure and ground state.", "The crystal's relaxation moved far from the starting structure.", "In its magnetic order, a distortion strains the crystal by up to 0.2% and shifts atoms by up to 0.02 Å, which is averaged out in the structure that is given."]}, "run_times": {"this_property": ["r²SCAN+U+rVV10 single point, 9 runs (24 atoms, spin-polarised): from 22 s (20 k-points) to 84 s (18 k-points) on 16 vCPUs (Intel Xeon), summing to 6.7 min.", "r²SCAN+U+rVV10 single point, 4 runs (12 atoms, 30 k-points, spin-polarised): 88 to 96 s each on 4 vCPUs (Intel Xeon), summing to 6.1 min.", "UppASD, classical Heisenberg Monte Carlo temperature scan with the model's ground state (8 spins and 28 couplings per cell, supercells of some thousands of spins): 49 s on 16 vCPUs (Intel Xeon).", "Together these used 2.4 vCPU-hours."]}}